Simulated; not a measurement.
{"formula": "KMgF3", "space_group": "Pm-3m", "property": "relaxed structure and formation energy", "method": {"name": "r²SCAN", "program": "dft", "known_error": "On oxides and halides in our tests, it missed measured formation enthalpies by 0.07 eV per atom and volumes by 1% on average. Its competing phases and elements may have used any of our builds. Put on one zero, their energies agreed within 0.13 meV per atom in nine of ten, but about one magnetic run in fifty ended in another state."}, "notes": ["A learned potential took the relaxation's first steps, and DFT finished it. No distortion of lower symmetry was looked for, except any that an order of spins or orbitals brings, so the crystal may be unstable against one.", "The hull is built from a list of measured and predicted phases of these elements, in the same method. Most of those were relaxed by a learned potential and then loosely by DFT, which in a few left the potential's cell as it was.", "The formation energy is relative to bcc K, hcp Mg and F₂ molecules.", "Our list of phases has no other structure of this formula, so none was compared.", "The gap of a halide in r²SCAN is typically 25 to 35% too narrow, by our tests."], "values": {"formation_energy_eV_per_atom": -3.577, "energy_above_hull_meV_per_atom": 0, "cohesive_energy_eV_per_atom": 4.62, "band_gap_eV": 8.3, "gap_is_direct": false, "least_direct_gap_eV": 8.61, "density_g_per_cm3": 3.17, "volume_Å3_per_atom": 12.62, "magnetic_order": "none", "dimensions_of_bonding": 3, "is_polar": false, "nearest_neighbours_Å": {"Mg–F": 1.99, "K–F": 2.81}, "neighbours": {"K": "12 F at 2.81 Å [KF₁₂ cuboctahedron]", "Mg": "6 F at 1.99 Å [MgF₆ octahedron]", "F": "2 Mg at 1.99 Å (180° apart) and 4 K at 2.81 Å"}, "shortest_distances_of_other_pairs_Å": {"K–Mg": 3.45, "K–K": 3.98, "Mg–Mg": 3.98}, "lowest_mixture_of_other_formulas": [{"formula": "K4Mg3F10", "space_group": "I4/mmm", "share_of_atoms": 0.85, "formation_energy_eV_per_atom": -3.503, "structure_is_from": "Alexandria"}, {"formula": "MgF2", "space_group": "P4_2/mnm", "share_of_atoms": 0.15, "formation_energy_eV_per_atom": -3.835, "structure_is_from": "the Materials Project"}], "energy_above_that_mixture_meV_per_atom": -24}, "measured": ["Measured at an unlisted temperature: a = 3.990 Å (Chakhmouradian et al., Physics and Chemistry of Minerals, 2001; COD 9006966). The relaxed volume is 0.7% smaller.", "The measured bulk modulus is 75.6 GPa, at room temperature, by ultrasonic pulse superposition, on a single crystal (Jones, thesis, 1976).", "The measured slope of the bulk modulus with pressure is 4.7, by high-pressure x-ray diffraction, on a powder (Vaitheeswaran et al., arXiv:cond-mat/0703621, 2007).", "The measured isotropic shear modulus is 48.9 GPa, at room temperature, by ultrasonic pulse superposition, on a single crystal (Jones, thesis, 1976).", "The measured Debye temperature is 547 K, from the average speed of sound (assessed by Wood et al., Journal of Applied Crystallography, 2002).", "The measured melting point is 1343 K (quoted by Fukuda et al., Proceedings of SPIE, 2001).", "The measured thermal conductivity of the lattice is 10 W/(m K), at room temperature, on a single crystal (quoted by Knoop, thesis, 2022).", "The measured highest infrared-active phonon that isn't an LO mode is 457 cm⁻¹, at room temperature, by far-infrared reflectivity, on a single crystal (Dubrovin et al., arXiv:2110.13026, 2021).", "The measured static permittivity is 5.39, at room temperature, from far-infrared reflectivity, on a single crystal (arXiv:2110.13026, 2021).", "The measured refractive index is 1.404, on a powder (Swanson et al., NBS Monograph 25, Section 6, 1968).", "The measured elastic constants are C₁₁ = 138.5 GPa and C₄₄ = 50 GPa, at room temperature, by ultrasonic pulse superposition, on a single crystal (Jones, thesis, 1976).", "The measured elastic constant C₁₂ is 44.1 GPa, at room temperature (quoted by Vaitheeswaran et al., arXiv:cond-mat/0703621, 2007).", "A measured gap includes the effects of vibrations and of spin–orbit coupling, which usually narrow it, and an optical one is lower again by the exciton's binding. Where the gap is indirect, a value that isn't said to be direct or indirect may be the lowest direct gap.", "Measured: density 3.2 g/cm³.", "Measured: density 3.15 g/cm³ (perovskite, single crystal, 293 K, bulk density).", "Measured: volume 12.67 Å³/atom (diffraction).", "Measured: volume 12.70 Å³/atom (diffraction)."], "structure": {"cell": {"a": 3.981}, "sites": [["K", "1a", 0, 0, 0], ["Mg", "1b", 0.5, 0.5, 0.5], ["F", "3c", 0, 0.5, 0.5]], "relaxed_in": "r²SCAN", "before_relaxation": {"source": "a measured one from the Crystallography Open Database", "space_group": "Pm-3m", "cell": {"a": 3.99}, "sites": [["K", "1a", 0, 0, 0], ["Mg", "1b", 0.5, 0.5, 0.5], ["F", "3c", 0, 0.5, 0.5]]}}, "notes_on_the_results": {"notes": ["Through its 6 F, Mg shares corners with 6 Mg (Mg–F–Mg 180°). That count leaves out K.", "The relaxed crystal is itself among the listed phases, one from the Materials Project, and the Materials Project or the COD lists a sample in its space group.", "No moments survive from a start with parallel spins.", "The band gap is indirect, from R to Γ. The least direct gap lies at Γ."]}, "run_times": {"relaxation_and_ground_state": ["r²SCAN single point, 2 runs (5 atoms): 5 s (686 k-points) and 8 s (128 k-points, spin-polarised) on 4 vCPUs (Intel Xeon).", "r²SCAN relaxation (5 atoms, 128 k-points, 5 steps): 5 s on 4 vCPUs (Intel Xeon).", "r²SCAN single point with band energies, 2 runs (5 atoms, 128 k-points): 4 s (bands at 4 k-points) and 5 s (bands at 44 k-points) on 4 vCPUs (AMD EPYC).", "Together these used 1.8 vCPU-minutes."]}}